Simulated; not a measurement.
{"formula": "ErCrTeO6", "space_group": "P-31c", "property": "refractive index and optical absorption", "method": {"name": "r²SCAN+U by independent particles, moved to HSE06's gap, without excitons, local fields, phonons or spin–orbit coupling", "program": "our DFT code", "known_error": "We have no test on magnets or with 4f electrons held in the core, and in our tests on 54 other crystals with direct gaps over 1.2 eV, it missed the refractive index measured below the gap by 3% on average."}, "notes": ["In a magnet one shift for all transitions is crude, and those within an ion's own shell, which colour many such crystals, are missing. If p, d or f levels of Te form a band edge, spin–orbit coupling mixes them, which can brighten a weak or forbidden transition, though not one that parity forbids, and can shrink the spread between polarisations. The 4f electrons of Er are held in the core, so every transition from or to them is missing, and the real crystal can absorb light below these onsets.", "The onsets share the error of HSE06's gap. In our tests on 44 magnetic insulators of 3d metals, HSE06 missed the measured gap, mostly an edge of absorption, by 0.7 eV on average, and was usually too wide.", "The remaining notes are on the crystal's structure and ground state.", "Er is calculated as trivalent, with its 4f electrons held in the core, so their moment and levels are left out. Its PAW file is pslibrary's, regenerated with an added f projector that was set by agreement with VASP.", "In our tests on oxides, the gap in r²SCAN with a U missed measured ones by 0.5 eV on average, and was about as often too wide as too narrow.", "The ground state's values with spin–orbit coupling are our DFT code's without it, plus the changes that VASP finds in r²SCAN+U, since our DFT code can't add it with our PAW files that hold 4f electrons in the core.", "r²SCAN+U can choose the wrong magnetic order, or give one to a crystal that really has none."], "caution": "Some of these results are doubtful; see the notes after them.", "values": {"refractive_index_at_long_wavelengths": 1.94, "electronic_permittivity": 3.76, "refractive_index_at_589_nm": 1.97, "refractive_index_at_589_nm_by_polarisation": {"across c": 2.0, "along c": 1.91}, "birefringence_at_long_wavelengths": 0.088, "birefringence_at_589_nm": 0.097, "abbe_number": 41, "onset_of_direct_absorption_at_1_per_μm_eV": 4.81, "onset_above_band_gap_eV": 0.34, "onset_of_direct_absorption_at_10_per_μm_eV": 4.98, "direct_absorption_at_589_nm_per_μm": 0, "efficiency_of_an_ideal_solar_cell_0.5_μm_thick_by_direct_absorption_percent": 0.0}, "structure": {"cell": {"a": 5.108, "c": 9.597}, "sites": [["Er", "2b", 0, 0, 0], ["Cr", "2c", "1/3", "2/3", 0.25], ["Te", "2d", "2/3", "1/3", 0.25], ["O", "12i", 0.009, 0.3633, 0.639]], "relaxed_in": "r²SCAN+U (U = 1 eV on Cr)", "starting_structure": "a calculated one from the Materials Project"}, "ground_state": {"method": "r²SCAN+U", "program": "our DFT code", "energy_above_hull_meV_per_atom": 0, "magnetic_order_without_4f_moments": "antiferromagnetic"}, "notes_on_the_results": {"notes": ["Every transition is moved up by 1.31 eV, which makes the least direct gap 4.67 eV, as in HSE06. The band gap in HSE06 is 4.47 eV, and without phonons nothing is absorbed between the two.", "The transition across r²SCAN+U's least direct gap is forbidden or nearly so: its Kane energy 2|p|²/m is under 0.01 eV. The first transition at that point whose mean Kane energy is 1 eV or more lies 1.23 eV higher.", "Some polarisation reaches 1 per μm at 4.73 eV, and at 4.97 eV all of them do, a spread of 0.24 eV. By axis, it is first reached at 4.77 eV across c and 4.97 eV along c.", "Up to 12 eV, the mean ε₂, smoothed, has peaks of 0.83 at 5.1 eV, 4.4 at 8.3 eV, 3.8 at 9.4 eV and 5.4 at 11.4 eV.", "The order of its spins splits polarisations that the given structure makes alike, so the spread of the onsets is unsure, and the birefringence may owe something to that order.", "The remaining notes are on the crystal's structure and ground state.", "Learned potentials relaxed some other structures of this formula and put them higher, and DFT didn't calculate them, so one may still be lower."]}, "run_times": {"this_property": ["Our DFT code, HSE06 single point with band energies (36 atoms, 18 k-points, bands at 6 k-points, spin-polarised): 15 min on 16 vCPUs (AMD EPYC).", "Our DFT code, r²SCAN+U single point with independent-particle optics, 2 runs (36 atoms, 128 k-points, spin-polarised): 75 s (1 k-point for the optics, 94 empty bands) and 96 min (138 empty bands) on 16 vCPUs (AMD EPYC).", "Together these used 30 vCPU-hours."]}}